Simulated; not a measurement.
{"series": "Monolayers with In on the site of a cation beside O on the site of an anion", "what_changes": "the host", "about": "These values are gathered from the members' own records, and the series may have further members that aren't given here. A pair of members is compared in the methods that have both. The methods disagree on it if two put it in opposite orders, each by more than any stated margin, and it's otherwise too close to tell if one is within that margin. Signs are counted likewise. A percentage is null where the mean size is within the margin. Agreement between methods doesn't show that they're right.", "quantities": [{"quantity": "the neutral defect's formation energy, with every element from its own phase, in eV", "methods_and_checks": ["Plane-wave DFT, of single defects or pairs in free-standing monolayers, in cells of 72 to 252 sites at Γ, with no spin–orbit coupling. Each charge's lowest shape and spin was searched for, and charged cells are corrected to a lone defect. HSE06, r²SCAN+rVV10 and rev-vdW-DF2 are relaxed on their own lattices. The screened hybrid, whose exact exchange follows the sheet's screening, is a single point on HSE06's structure. X_Y is X on a site of Y, v a vacancy, ad an adatom and i an interstitial. The levels missed their lab check, by about 15% of the gap against 12 that were measured on substrates, and ordered those no better than chance. HSE06's type of doping was right in 24 of 26 cases. No formation energy was checked against a measurement."], "members": [{"member": "In_B–O_N in h-BN", "note": "The defect bends or strains the whole cell, so its energies depend on the cell's size, and a substrate would change them.", "HSE06": 3.58, "r²SCAN+rVV10": 3.34, "rev-vdW-DF2": 3.38}, {"member": "In_Sn–O_S in SnS₂", "HSE06": -0.12, "r²SCAN+rVV10": -0.64, "rev-vdW-DF2": -0.6}], "agreement": {"margin": 0.1, "all methods": {"on_each_member's_sign": {"agree": 2, "disagree": 0}, "on_each_pair's_order": {"agree": 1, "disagree": 0}}, "r²SCAN+rVV10 against HSE06": {"on_each_member's_sign": {"agree": 2, "disagree": 0}, "on_each_pair's_order": {"agree": 1, "disagree": 0}, "mean_difference": -0.38, "mean_absolute_difference_as_percent_of_the_mean_size": 20.5, "mean_absolute_difference_in_changes_between_members_as_percent_of_their_mean_size": 7.6}, "rev-vdW-DF2 against HSE06": {"on_each_member's_sign": {"agree": 2, "disagree": 0}, "on_each_pair's_order": {"agree": 1, "disagree": 0}, "mean_difference": -0.34, "mean_absolute_difference_as_percent_of_the_mean_size": 18.4, "mean_absolute_difference_in_changes_between_members_as_percent_of_their_mean_size": 7.6}}}, {"quantity": "the (+1/0) level, in eV above the middle of each method's own gap", "methods_and_checks": ["Plane-wave DFT, of single defects or pairs in free-standing monolayers, in cells of 72 to 252 sites at Γ, with no spin–orbit coupling. Each charge's lowest shape and spin was searched for, and charged cells are corrected to a lone defect. HSE06, r²SCAN+rVV10 and rev-vdW-DF2 are relaxed on their own lattices. The screened hybrid, whose exact exchange follows the sheet's screening, is a single point on HSE06's structure. X_Y is X on a site of Y, v a vacancy, ad an adatom and i an interstitial. The levels missed their lab check, by about 15% of the gap against 12 that were measured on substrates, and ordered those no better than chance. HSE06's type of doping was right in 24 of 26 cases. No formation energy was checked against a measurement."], "members": [{"member": "In_B–O_N in h-BN", "note": "HSE06's gap is 5.67 eV. At the charge +1, r²SCAN+rVV10 has another shape or spin than HSE06, and rev-vdW-DF2 starts from that.", "HSE06": -2.78, "screened hybrid": -2.73, "r²SCAN+rVV10": -3.05, "rev-vdW-DF2": -2.65}, {"member": "In_Sn–O_S in SnS₂", "note": "HSE06's gap is 2.52 eV. At the charge +1 the same atoms were 0.2 eV lower as another defect, in r²SCAN+rVV10's rough search, which isn't counted. In HSE06 the charge 0 is never the lowest (negative U).", "HSE06": -0.38, "screened hybrid": -0.58, "r²SCAN+rVV10": -0.99, "rev-vdW-DF2": -0.76}], "agreement": {"margin": 0.1, "all methods": {"on_each_member's_sign": {"agree": 2, "disagree": 0}, "on_each_pair's_order": {"agree": 1, "disagree": 0}}, "screened hybrid against HSE06": {"on_each_member's_sign": {"agree": 2, "disagree": 0}, "on_each_pair's_order": {"agree": 1, "disagree": 0}, "mean_difference": -0.075, "mean_absolute_difference_as_percent_of_the_mean_size": 7.9, "mean_absolute_difference_in_changes_between_members_as_percent_of_their_mean_size": 10.4}, "r²SCAN+rVV10 against HSE06": {"on_each_member's_sign": {"agree": 2, "disagree": 0}, "on_each_pair's_order": {"agree": 1, "disagree": 0}, "mean_difference": -0.44, "mean_absolute_difference_as_percent_of_the_mean_size": 27.8, "mean_absolute_difference_in_changes_between_members_as_percent_of_their_mean_size": 14.2}, "rev-vdW-DF2 against HSE06": {"on_each_member's_sign": {"agree": 2, "disagree": 0}, "on_each_pair's_order": {"agree": 1, "disagree": 0}, "mean_difference": -0.125, "mean_absolute_difference_as_percent_of_the_mean_size": 16.1, "mean_absolute_difference_in_changes_between_members_as_percent_of_their_mean_size": 21.2}}}, {"quantity": "the (0/-1) level, in eV above the middle of each method's own gap", "methods_and_checks": ["Plane-wave DFT, of single defects or pairs in free-standing monolayers, in cells of 72 to 252 sites at Γ, with no spin–orbit coupling. Each charge's lowest shape and spin was searched for, and charged cells are corrected to a lone defect. HSE06, r²SCAN+rVV10 and rev-vdW-DF2 are relaxed on their own lattices. The screened hybrid, whose exact exchange follows the sheet's screening, is a single point on HSE06's structure. X_Y is X on a site of Y, v a vacancy, ad an adatom and i an interstitial. The levels missed their lab check, by about 15% of the gap against 12 that were measured on substrates, and ordered those no better than chance. HSE06's type of doping was right in 24 of 26 cases. No formation energy was checked against a measurement."], "members": [{"member": "In_B–O_N in h-BN", "note": "HSE06's gap is 5.67 eV.", "HSE06": 0.48, "screened hybrid": 0.74, "r²SCAN+rVV10": 0.17, "rev-vdW-DF2": 0.15}, {"member": "In_Sn–O_S in SnS₂", "note": "HSE06's gap is 2.52 eV. In HSE06 the charge 0 is never the lowest (negative U).", "HSE06": -0.64, "screened hybrid": -0.66, "r²SCAN+rVV10": -0.46, "rev-vdW-DF2": -0.26}], "agreement": {"margin": 0.1, "all methods": {"on_each_member's_sign": {"agree": 2, "disagree": 0}, "on_each_pair's_order": {"agree": 1, "disagree": 0}}, "screened hybrid against HSE06": {"on_each_member's_sign": {"agree": 2, "disagree": 0}, "on_each_pair's_order": {"agree": 1, "disagree": 0}, "mean_difference": 0.12, "mean_absolute_difference_as_percent_of_the_mean_size": 25.0, "mean_absolute_difference_in_changes_between_members_as_percent_of_their_mean_size": 25.0}, "r²SCAN+rVV10 against HSE06": {"on_each_member's_sign": {"agree": 2, "disagree": 0}, "on_each_pair's_order": {"agree": 1, "disagree": 0}, "mean_difference": -0.065, "mean_absolute_difference_as_percent_of_the_mean_size": 43.7, "mean_absolute_difference_in_changes_between_members_as_percent_of_their_mean_size": 43.7}, "rev-vdW-DF2 against HSE06": {"on_each_member's_sign": {"agree": 2, "disagree": 0}, "on_each_pair's_order": {"agree": 1, "disagree": 0}, "mean_difference": 0.025, "mean_absolute_difference_as_percent_of_the_mean_size": 63.4, "mean_absolute_difference_in_changes_between_members_as_percent_of_their_mean_size": 63.4}}}]}